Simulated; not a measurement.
{"formula": "Ga2TeS2", "space_group": "I4_1md", "property": "point defect", "of": {"defect": "interstitial Te"}, "method": {"name": "r²SCAN+rVV10 supercell at one k-point, searched from several starting structures in PBEsol, corrected for its size, and set against HSE06's band edges", "program": "VASP 6.6.1, with our DFT code for the band edges and the permittivity, and pydefect 0.10.1 for the correction", "known_error": "This sort of defect wasn't checked systematically, but donors' levels deeper than 0.1 eV were 0.4 eV from measured ones on average, and anion vacancies' 0.6 eV; formation energies were 0.5 eV off for Schottky and Frenkel pairs, nearly all in halides, and a like calculation of neutral oxygen vacancies was 0.8 eV off."}, "notes": ["Charges from +4 to −2 were calculated, in a supercell of 50 atoms whose images lie 10.1 Å apart. There, at one mean-value k-point, away from Γ, VASP relaxed 35 defect structures with PBEsol, and then, with r²SCAN+rVV10, the best at each charge that the defect held. A relaxation stops, often at its first step in the second functional, once it is predicted to gain under 4 meV more in the first or 8 meV in the second, and that gain is counted. One that runs out of steps may have up to 50 meV left. The size correction (after Kumagai and Oba) uses a static permittivity of 7.4 to 9.1 by axis.", "The remaining notes are on the crystal's structure and ground state.", "The gap in r²SCAN+rVV10 is typically 20 to 30% too narrow, by our tests.", "With spin–orbit coupling a gap in r²SCAN+rVV10 is usually too narrow, so it needn't be nearer the real one than the gap without."], "caution": "Some of these results are doubtful; see the notes after them.", "structure": {"cell": {"a": 7.079, "c": 10.117}, "sites": [["Ga", "8b", 0, 0.2222, 0], ["Te", "4a", 0, 0, 0.5883], ["S", "8b", 0, 0.2579, 0.2248]], "relaxed_in": "r²SCAN+rVV10", "starting_structure": "a calculated one from the Materials Project"}, "values": {"host_band_gap_eV": 3.02, "stable_charges": [2, 0, -1, -2], "further_charges_may_be_stable": true, "transition_levels": [{"charges": "+2/0", "above_valence_band_eV": 0.47, "below_conduction_band_eV": 2.54}, {"charges": "0/-1", "above_valence_band_eV": 2.67, "below_conduction_band_eV": 0.34}, {"charges": "-1/-2", "above_valence_band_eV": 2.72, "below_conduction_band_eV": 0.3}], "formation_energy_with_fermi_level_at_valence_band_top_eV": {"+4": 1.49, "+3": 0.75, "+2": 0.58, "0": 1.53, "-1": 4.2, "-2": 6.92}, "formation_energy_with_fermi_level_in_mid_gap_eV": 1.53, "growth_for_these_energies": {"favours_the_defect": "most", "chemical_potentials_from_elements_at_0_K_eV": {"Te": 0.0}, "in_equilibrium_with": ["elemental Te"]}, "opposite_growth": {"chemical_potentials_from_elements_at_0_K_eV": {"Te": -0.35}, "in_equilibrium_with": ["solid GaS from the Materials Project"], "adds_to_formation_energy_eV": 0.35}, "unpaired_electrons": {"+2": 0, "0": 0, "-1": 1, "-2": 0}}, "ground_state": {"method": "r²SCAN+rVV10", "program": "our DFT code", "energy_above_hull_meV_per_atom": 0, "magnetic_order": "none"}, "notes_on_the_results": {"notes": ["Aligned by the mean electrostatic potential, HSE06's valence-band top lies 0.30 eV below r²SCAN+rVV10's, and its conduction-band bottom 0.28 eV above r²SCAN+rVV10's, whose gap is 2.43 eV with the supercell's settings. These values leave out spin–orbit coupling, which narrows the ground state's gap by 0.12 eV. Unless it is said below, a deep level stays put while those edges move, so its depth changes by that edge's shift.", "The level (+2/0) takes more than one electron at once, but there the charge +1 lies 0.01 eV higher, so near that a negative U isn't shown.", "At a charge of −2, it has 2 Ga at 2.59 to 2.69 Å, 1 Te at 3.09 Å and 2 S at 3.11 to 3.15 Å, and one Te atom has moved 1.7 Å away from it. At a charge of −1, with one unpaired electron and 67% of the atoms' spin on two Te, it has 2 Ga at 2.63 to 2.76 Å, 1 Te at 3.05 Å and 2 S at 3.13 to 3.19 Å, and one Te atom has moved 1.6 Å away from it. At a charge of 0, it has 1 Ga at 2.53 Å and 1 Te at 2.70 Å, and one Te atom has moved 1.3 Å away from it. At a charge of +2, it has 2 S at 2.69 to 3.27 Å and 3 Te at 2.80 to 3.20 Å, and one Te atom has moved 1.2 Å away from it.", "At a charge of +2 the defect can capture an electron from the conduction-band bottom, which frees 2.53 eV. Its luminescence isn't settled, since its level (+2/+1) turns on whether one of its orbitals moves with a band edge, which is in doubt, so these numbers are only for information. The atoms then rearrange, by 25.4 amu^½ Å in mass-weighted distance, and give 1.00 eV to phonons, so the emission peaks at 1.53 eV. Of that relaxation, 0.07 eV is the correction for the cell's size, mostly for the ions' polarisation beyond it. The motion and its forces are only those within the cell. An atom moves by 1.5 Å or more, so that distance is too long if a like site lies nearer. By the forces that set off that motion, the phonons' mean energy is 12 meV, and so the Huang–Rhys factor is 87. That makes the band 0.25 eV wide at half its height in the cold, and 0.54 eV at 300 K. The two states' parabolas cross 0.58 eV up, which is the classical barrier to capture without light. Any error in HSE06's gap passes into these energies. This capture is at the level (+2/+1), 0.49 eV above the valence-band top and 2.53 eV below the conduction-band bottom. That isn't among the levels above, since the state at a charge of +1 misses being stable by 0.01 eV where it comes nearest. In that state, with one unpaired electron and 51% of the atoms' spin on two Te, it has 1 Ga at 2.59 Å, 1 Te at 2.69 Å and 1 S at 3.10 Å, and one Te atom has moved 1.3 Å away from it.", "That near the conduction-band bottom, and at so high a charge, (−1/−2) may not lie in the gap at all, given the error of the correction for the cell's size.", "These numbers aren't settled, and are only for information. With the Fermi level at the valence-band top, the formation energy came out at 1.06 eV at a charge of +1.", "The size correction reaches 4.1 eV, so the energy at a charge of +4 and +3 is less sure. The charge −1 is stable by only 0.02 eV, which is within this method's error, so it may not be stable at all. Each charge's spin was chosen at a k-point that splits degenerate levels, and in PBEsol unless another came close there, so a higher one may be the true one. Only its likeliest places were calculated, so a lower one may have been missed. Only the nearest neighbours are listed, so longer bonds may be left out. HSE06 often makes so wide a gap too narrow, by a few tenths of an eV or, in the widest, by over 2 eV, so levels may lie further from one edge or both than is given, and one just inside the true gap may be missed. The edges' error also passes into the formation energies of charged states, and of those with a shallow or localised carrier."]}, "run_times": {"this_property": ["Our DFT code, r²SCAN single point, 2 runs (10 atoms): 7 s (75 k-points) and 13 s (144 k-points) on 4 vCPUs.", "Our DFT code, r²SCAN single point with band energies, 3 runs (10 atoms, 75 k-points): from 12 s (bands at 4 k-points) to 16 s (bands at 43 k-points) on 4 vCPUs, summing to 42 s.", "Our DFT code, HSE06 single point with band energies (10 atoms, 75 k-points, bands at 2 k-points): 81 s on 16 vCPUs (AMD EPYC).", "Our DFT code, r²SCAN DFPT Γ-point phonons, permittivity and Born charges with their ground state (10 atoms, 75 k-points, further k-points of its own for the field's response): 33 s on 16 vCPUs (AMD EPYC).", "pydefect, finite-size charge corrections, 36 runs: 2 to 3 s each on 4 vCPUs, summing to 93 s.", "Its runs, timed or not, include those on the perfect crystal, and any on an element, but not those behind its hull of competing phases."]}}